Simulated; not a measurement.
{"formula": "Cs2K2OsO4", "space_group": "C2/m", "property": "altermagnetism and spin splitting", "method": {"name": "r²SCAN", "program": "dft", "known_error": "Its classing of a given order agreed with a second analysis for all 137 antiferromagnets in our tests, so it is as sure as the calculated order and structure."}, "notes": ["These values belong to the calculated collinear order, which may well not be the real one, and another order would have others.", "In the calculated order, spins are opposed in all of the Os–Os pairs at 5.67 Å and in none at 6.44 Å. The real crystal's pattern can be another.", "The values leave out spin–orbit coupling.", "The remaining notes are on the crystal's structure and ground state.", "The magnetic orders were compared without spin–orbit coupling, which is strong on Os, and can change which is lowest.", "r²SCAN can choose the wrong magnetic order, or give one to a crystal that really has none."], "caution": "The crystal's structure or ground state is in some doubt; see the notes after the results.", "values": {"is_altermagnet": false, "largest_spin_moment_within_a_sphere_μB": 0.81}, "structure": {"cell": {"a": 9.341, "b": 6.444, "c": 6.76, "beta": 102.6}, "sites": [["Cs", "4i", 0.195, 0, 0.587], ["K", "4i", 0.3689, 0, 0.1086], ["Os", "2a", 0, 0, 0], ["O", "8j", 0.0909, 0.208, 0.1833]], "relaxed_in": "r²SCAN", "starting_structure": "a calculated one, made by putting other elements into a structure from the Materials Project or the Crystallography Open Database and relaxing it with the learned potential PET-OMat"}, "ground_state": {"method": "r²SCAN", "program": "dft", "energy_above_hull_meV_per_atom": 26, "magnetic_order": "antiferromagnetic"}, "notes_on_the_results": {"notes": ["It isn't an altermagnet, since a translation takes one spin's atoms to the other's, which makes the two spins' bands the same at every k-point. None of the orders that were searched is one.", "The remaining notes are on the crystal's structure and ground state.", "Without a U, the gap in r²SCAN of a compound with moments on an open d shell can be several times too narrow."]}}